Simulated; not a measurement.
{"formula": "BaMg2Sn2", "space_group": "P4/nmm", "property": "Seebeck coefficient against doping and temperature", "of": {"carriers": "holes"}, "method": {"name": "Boltzmann equation at a constant relaxation time, on r²SCAN's bands with spin–orbit coupling", "program": "The DFT code and BoltzTraP2 26.3.1", "known_error": "In our tests on six undoped semimetals at 300 K, it had the wrong sign in four, and missed the measured coefficients by 9 to 177 μV/K. In later tests with the DFT code on ScAs and WSi₂, whose bands overlap by over 1 eV, it had the right signs, and missed their small coefficients by up to 7 μV/K. Our only test on a doped crystal whose bands overlap by over 0.1 eV in r²SCAN was Cu₃SbSe₄, which is really a semiconductor, and there it missed measured coefficients by up to 340 μV/K. Our checks add no k-points between the lines that a note describes, so a value can occasionally be off by several times what they show, above all where many bands cross near an edge, as in a supercell."}, "notes": ["Each mass is that of one parabolic band with as many holes and the same conductivity or Seebeck coefficient. Those are of the holes alone, and count the undoped crystal's own among them.", "While one sign of carrier conducts, the coefficient depends on how the relaxation time changes with energy, and not on its length. The second set of values has scattering in proportion to the density of states, which in doped crystals missed measurements by more, nearly always falling short, and sometimes had the wrong sign. Among undoped semimetals it had the measured sign in CoSi, NbP, NbAs, TaAs and ScAs, but on r²SCAN's bands not in Fe₂VAl.", "Doping only moves the Fermi level in the static crystal's bands, which is crude at 10²¹ per cm³. Phonon drag and polarons are left out, and whether the crystal can be so doped or so heated isn't calculated."], "caution": "Some of these results are doubtful; see the notes after them.", "values": {"net_doping_per_cm3": [1e+18, 1e+19, 1e+20, 1e+21], "seebeck_coefficient_microvolt_per_K": {"300 K": [3, 3, 4, -12], "600 K": [3, 3, 2, -14], "900 K": [-1, -1, -1, -12]}, "seebeck_coefficient_with_scattering_by_density_of_states_microvolt_per_K": {"300 K": [-1, -2, -5, -14], "600 K": [2, 1, -1, -24], "900 K": [-2, -2, -4, -28]}, "seebeck_coefficient_by_axis_microvolt_per_K": {"a": {"300 K": [3, 3, 4, -12], "600 K": [2, 2, 2, -15], "900 K": [-1, -1, -2, -13]}, "c": {"300 K": [12, 12, 12, null], "600 K": [22, 22, 22, null], "900 K": [28, 28, null, null]}}, "conductivity_over_relaxation_time_1e18_per_ohm_m_s": {"300 K": [180, 180, 180, 180], "600 K": [180, 180, 180, 170], "900 K": [180, 180, 180, 170]}, "conductivity_over_relaxation_time_by_axis_1e18_per_ohm_m_s": {"a": {"300 K": [260, 260, 270, 260], "600 K": [260, 260, 270, 250], "900 K": [260, 260, 260, 250]}, "c": {"300 K": [7.0, 7.0, 7.2, 9.0], "600 K": [7.1, 7.1, 7.3, null], "900 K": [7.3, 7.3, 7.4, null]}}, "undoped_seebeck_coefficient_microvolt_per_K": {"300 K": 3, "600 K": 3, "900 K": -1}, "undoped_seebeck_coefficient_with_scattering_by_density_of_states_microvolt_per_K": {"300 K": -1, "600 K": 2, "900 K": -2}, "undoped_seebeck_coefficient_by_axis_microvolt_per_K": {"a": {"300 K": 3, "600 K": 2, "900 K": -1}, "c": {"300 K": 12, "600 K": 22, "900 K": 28}}, "undoped_conductivity_over_relaxation_time_1e18_per_ohm_m_s": {"300 K": 180, "600 K": 180, "900 K": 180}, "undoped_conductivity_over_relaxation_time_by_axis_1e18_per_ohm_m_s": {"a": {"300 K": 260, "600 K": 260, "900 K": 260}, "c": {"300 K": 7.0, "600 K": 7.1, "900 K": 7.3}}, "undoped_carriers_of_each_sign_per_cm3": {"300 K": 6.7e+20, "600 K": 6.7e+20, "900 K": 7e+20}, "fermi_level_below_the_valence_band_top_eV": {"300 K": [0.2, 0.2, 0.22, 0.37], "600 K": [0.2, 0.2, 0.21, 0.36], "900 K": [0.2, 0.2, 0.21, 0.36]}, "conductivity_mass_in_electron_masses": {"300 K": [0.63, 0.63, 0.63, 0.59], "600 K": [0.6, 0.6, 0.6, 0.58], "900 K": [0.59, 0.59, 0.59, 0.58]}, "seebeck_mass_in_electron_masses": {"300 K": [0.85, 0.86, 0.91, 1.0], "600 K": [0.94, 0.94, 0.95, 1.1], "900 K": [1.0, 1.0, 1.0, 1.1]}, "highest_power_factor_over_relaxation_time_1e10_W_per_m_K2_s": {"300 K": null, "600 K": 0.11}, "doping_at_that_power_factor_per_cm3": {"300 K": null, "600 K": 1e+17}, "seebeck_coefficient_at_that_power_factor_microvolt_per_K": {"300 K": null, "600 K": 3}, "overlap_of_these_bands_eV": 0.58}, "structure": {"origin_choice": 2, "cell": {"a": 4.918, "c": 24.321}, "sites": [["Ba", "2c", 0.25, 0.25, 0.1287], ["Ba", "2c", 0.25, 0.25, 0.6205], ["Mg", "2a", 0.75, 0.25, 0], ["Mg", "2c", 0.25, 0.25, 0.4342], ["Mg", "4f", 0.75, 0.25, 0.2519], ["Sn", "2b", 0.75, 0.25, 0.5], ["Sn", "2c", 0.25, 0.25, 0.3179], ["Sn", "2c", 0.25, 0.25, 0.8151], ["Sn", "2c", 0.25, 0.25, 0.9341]], "relaxed_in": "r²SCAN", "starting_structure": "a calculated one from the Materials Project"}, "ground_state": {"method": "r²SCAN", "program": "dft", "energy_above_hull_meV_per_atom": 0, "magnetic_order": "none"}, "notes_on_the_results": {"notes": ["The undoped crystal's own electrons and holes change the coefficient by 10 μV/K or more up to 10²¹ per cm³ at 300 K, up to 10²¹ at 600 K and up to 10²¹ at 900 K, and the second set's often at heavier doping and lower temperature too. Those values, of which some even have their sign reversed, hang on the overlap, and on giving electrons and holes the same relaxation time. r²SCAN can close a real gap. HSE06 gives these bands no gap.", "The bands have an overlap of 0.58 eV, against an overlap of 0.63 eV without spin–orbit coupling. A narrow gap or an overlap can change much with the method, and these results with it.", "The sums count the calculated bands' states within 1.2 eV of the band edges, with BoltzTraP2's limit on the Fermi function's argument (fd._FD_XMAX) set to 60. For the second set, our script finds the mean squared velocity at each energy in bins of 0.005 meV, on up to eight randomly shifted k-meshes.", "BoltzTraP2 interpolated the bands from 1,737 k-points that symmetry leaves distinct, and misses further points near the edges by about 4 meV. The crystal's lattice planes lie up to 24.3 Å apart, so each k-point near a band edge was put on a line of 16 across the zone, at right angles to those planes. As a check, the sums were repeated with lines of half as many, and with a Fourier series that is smoother from one line to the next, and on a coarser mesh of the interpolated bands, each time with other random shifts. That changes the given tables of Seebeck coefficients and conductivities by 5% or less, with a coefficient's size taken as at least 86 μV/K and at most 500. Any that it changes by over 5%, or doesn't give, is null, as is an axis's coefficient wherever its conductivity is. So is any mass or power factor that rests on one, or itself changes by over 10%, or whose best doping isn't settled.", "If the real crystal has a gap, even HSE06 may leave it too narrow or closed, since the structure was relaxed without one, which can move the bonds that set it.", "The undoped values hang on the overlap, and the coefficient above all on the assumption that electrons and holes have the same relaxation time. At 300 K the two sets disagree even in its sign, so the bands alone don't settle it.", "The values without an axis are for grains of all orientations side by side. It can conduct under 5% as well along c as it does at best, so the coefficient there is of little use, and a few carriers of the other sign can set it.", "The highest power factor is sought among the dopings of 10¹⁷ to 10²¹ per cm³ that give the coefficient the carriers' own sign, and leave the Fermi level within 0.5 eV of the overlap. At 600 K it is still rising at one of those limits. At 900 K there is no such doping. At 600 K its coefficient is under 100 μV/K in size, so the carriers' own conduction of heat would leave a poor thermoelectric."]}, "run_times": {"this_property": ["r²SCAN+SOC single point with band energies, 5 runs (20 atoms, 98 k-points): from 35 s (bands at 15 k-points) to 2.7 min (bands at 120 k-points) on 16 vCPUs (AMD EPYC), summing to 9.8 min.", "r²SCAN+SOC single point with band energies, 8 runs (20 atoms, 98 k-points): from 2.0 min (bands at 87 k-points) to 9.2 min (bands at 167 k-points) on 16 vCPUs (Intel Xeon), summing to 33 min.", "BoltzTraP2, band interpolation and Boltzmann transport, 4 runs (20 atoms, 18 bands): from 15 s (929 irreducible k-points) to 80 s (1,737 irreducible k-points) on 4 vCPUs (Intel Xeon), summing to 3.5 min.", "Together these used 12 vCPU-hours."]}}